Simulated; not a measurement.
{"formula": "La3ONSe2", "space_group": "C2/m", "property": "Seebeck coefficient against doping and temperature", "of": {"carriers": "holes"}, "method": {"name": "Boltzmann equation at a constant relaxation time, on HSE06's bands with spin–orbit coupling, as our own script fitted them to its levels and r²SCAN's", "program": "The DFT code and BoltzTraP2 26.3.1", "known_error": "In our only tests with gaps over 1 eV in r²SCAN, on three oxides and TiCoSb, whose gaps reach 2.2 eV, it fell short of all 14 measured coefficients, typically by a third. Our checks add no k-points between the lines that a note describes, so a value can occasionally be off by several times what they show, above all where many bands cross near an edge, as in a supercell."}, "notes": ["Each mass is that of one parabolic band with as many holes and the same conductivity or Seebeck coefficient.", "The values without an axis are for grains of all orientations side by side. In so low a symmetry the axes are the conductivity's principal ones, which are found anew at each doping and temperature.", "While one sign of carrier conducts, the coefficient depends on how the relaxation time changes with energy, and not on its length. The second set of values has scattering in proportion to the density of states, which in doped crystals missed measurements by more, nearly always falling short, and sometimes had the wrong sign.", "Doping only moves the Fermi level in the static crystal's bands, which is crude at 10²¹ per cm³. Phonon drag and polarons are left out, and whether the crystal can be so doped or so heated isn't calculated.", "The remaining notes are on the crystal's structure and ground state.", "The gap in r²SCAN is typically 20 to 30% too narrow, by our tests."], "caution": "Some of these results are doubtful; see the notes after them.", "values": {"net_doping_per_cm3": [1e+18, 1e+19, 1e+20, 1e+21], "seebeck_coefficient_microvolt_per_K": {"300 K": [624, 426, 235, 84], "600 K": [719, 520, 324, 141], "900 K": [771, 573, 376, 186]}, "seebeck_coefficient_with_scattering_by_density_of_states_microvolt_per_K": {"300 K": [558, 360, 168, 23], "600 K": [656, 458, 261, 86], "900 K": [717, 519, 322, 139]}, "seebeck_coefficient_by_axis_microvolt_per_K": {"best conducting": {"300 K": [611, 413, 222, 83], "600 K": [721, 523, 326, 139], "900 K": [772, 573, 376, 185]}, "second": {"300 K": [635, 437, 245, 73], "600 K": [705, 507, 311, 128], "900 K": [758, 560, 362, 173]}, "third": {"300 K": [637, 439, 250, 117], "600 K": [749, 551, 355, 174], "900 K": [801, 602, 405, 213]}}, "conductivity_over_relaxation_time_1e18_per_ohm_m_s": {"300 K": [0.014, 0.14, 1.3, 8.6], "600 K": [0.0084, 0.084, 0.82, 6.5], "900 K": [0.0061, 0.061, 0.6, 5.2]}, "conductivity_over_relaxation_time_by_axis_1e18_per_ohm_m_s": {"best conducting": {"300 K": [0.019, 0.19, 1.8, 12], "600 K": [0.011, 0.11, 1.1, 8.5], "900 K": [0.008, 0.08, 0.78, 6.8]}, "second": {"300 K": [0.017, 0.17, 1.6, 10], "600 K": [0.011, 0.1, 1.0, 7.5], "900 K": [0.0071, 0.071, 0.7, 5.8]}, "third": {"300 K": [0.0053, 0.052, 0.5, 3.7], "600 K": [0.0038, 0.038, 0.38, 3.3], "900 K": [0.0032, 0.032, 0.32, 2.9]}}, "fermi_level_below_the_valence_band_top_eV": {"300 K": [-0.13, -0.07, 0.0, 0.09], "600 K": [-0.32, -0.2, -0.08, 0.06], "900 K": [-0.54, -0.36, -0.18, 0.01]}, "conductivity_mass_in_electron_masses": {"300 K": [2.0, 2.0, 2.2, 3.3], "600 K": [3.3, 3.3, 3.4, 4.4], "900 K": [4.6, 4.6, 4.7, 5.5]}, "seebeck_mass_in_electron_masses": {"300 K": [2.8, 2.8, 2.8, 2.9], "600 K": [2.9, 2.9, 2.9, 2.8], "900 K": [2.9, 2.9, 2.9, 2.8]}, "highest_power_factor_over_relaxation_time_1e10_W_per_m_K2_s": {"300 K": 8.3, "600 K": 14, "900 K": 18}, "doping_at_that_power_factor_per_cm3": {"300 K": 3e+20, "600 K": 6e+20, "900 K": 1e+21}, "seebeck_coefficient_at_that_power_factor_microvolt_per_K": {"300 K": 161, "600 K": 181, "900 K": 186}, "gap_of_these_bands_eV": 2.68}, "structure": {"cell": {"a": 16.218, "b": 4.165, "c": 10.097, "beta": 94.52}, "sites": [["La", "4i", 0.0327, 0, 0.2713], ["La", "4i", 0.2044, 0, 0.6738], ["La", "4i", 0.388, 0, 0.047], ["O", "4i", 0.4721, 0, 0.8539], ["N", "4i", 0.1047, 0, 0.8165], ["Se", "4i", 0.206, 0, 0.1553], ["Se", "4i", 0.3784, 0, 0.5126]], "relaxed_in": "r²SCAN", "starting_structure": "a calculated one, made by putting other elements into a structure from the Materials Project or the Crystallography Open Database and relaxing it with the learned potential PET-OMat"}, "ground_state": {"method": "r²SCAN", "program": "dft", "energy_above_hull_meV_per_atom": 6, "magnetic_order": "none"}, "notes_on_the_results": {"notes": ["The bands are r²SCAN's, corrected by a fit to HSE06's own levels at 48 k-points. Near the edges the fit misses a point that is left out of it by about 8 meV, on average.", "The bands have a gap of 2.68 eV, against a gap of 2.17 eV in r²SCAN with spin–orbit coupling. HSE06 places f bands only roughly, so these results would be unreliable if the narrow f bands of La lay near a band edge, which this calculation doesn't tell.", "Within 0.3 eV of their top, the valence bands have maxima at a point near k = (0, 0.42, 0) (2 valleys), at the zone-boundary point k = (1, 0, 0) (one valley, 0.10 eV lower), at the zone-boundary point k = (1, 0, 0) (one valley, 0.13 eV lower), at a point near k = (0.91, 0.45, 0.11) (2 valleys, 0.23 eV lower) and further off at other points. Here k is in the reciprocal axes of the conventional cell. Valleys with a barrier of under 15 meV between them count as one. Where two bands cross, the interpolation can make the crossing look like a valley.", "The sums count the calculated bands' states within 1.2 eV of the band edges, with BoltzTraP2's limit on the Fermi function's argument (fd._FD_XMAX) set to 60. For the second set, our script finds the mean squared velocity at each energy in bins of 0.005 meV, on up to eight randomly shifted k-meshes.", "BoltzTraP2 interpolated the bands from 490 k-points that symmetry leaves distinct, and misses further points near the edges by about 2 meV. The crystal's lattice planes lie up to 10.1 Å apart, so each k-point near a band edge was put on a line of 12 across the zone, at right angles to those planes. As a check, the sums were repeated with lines of half as many, and with a Fourier series that is smoother from one line to the next, each time with other random shifts. That changes the given tables of Seebeck coefficients and conductivities by 2% or less, with a coefficient's size taken as at least 86 μV/K and at most 500.", "The highest power factor is sought among the dopings of 10¹⁷ to 10²¹ per cm³ that give the coefficient the carriers' own sign, and leave the Fermi level within 0.5 eV of the gap. At 900 K it is still rising at one of those limits."]}, "run_times": {"this_property": ["r²SCAN+SOC single point with band energies, 7 runs (14 atoms, 36 k-points): from 17 s (bands at 6 k-points) to 1.7 min (bands at 72 k-points) on 16 vCPUs, summing to 4.5 min.", "Gaussian-process model of a hybrid's correction to the bands, 4 runs: 2 to 4 s each on 4 vCPUs (Intel Xeon), summing to 10 s.", "HSE06+SOC single point with band energies, 3 runs (14 atoms, 10 k-points, light settings): from 2.2 min (bands at 12 k-points) to 3.2 min (bands at 18 k-points) on 16 vCPUs, summing to 7.9 min.", "r²SCAN+SOC single point with band energies, 4 runs (14 atoms, 36 k-points): from 1.8 min (bands at 73 k-points) to 8.1 min (bands at 74 k-points) on 16 vCPUs (Intel Xeon), summing to 20 min.", "BoltzTraP2, band interpolation and Boltzmann transport, 3 runs (14 atoms, 13 bands): from 11 s (289 irreducible k-points) to 14 s (490 irreducible k-points) on 4 vCPUs (AMD EPYC), summing to 37 s.", "BoltzTraP2, band interpolation and search for valleys (14 atoms, 13 bands, 202 irreducible k-points): 3 s on 4 vCPUs (AMD EPYC).", "Together these used 8.7 vCPU-hours."]}}